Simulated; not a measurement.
{"property": "capture of carriers at a defect's level", "host": "α-Al₂O₃", "formula": "Al2O3", "space_group": "R-3c", "defect": "Cl on a site of O next to a vacancy of O", "symbol": "Cl_O–v_O", "level": "(-1/-2)", "series": ["Capture at the levels of Cl_O–v_O in α-Al₂O₃", "Capture at the (-1/-2) level of Cl_O in α-Al₂O₃, alone and with a neighbouring defect", "Capture at the (-1/-2) level of v_O in α-Al₂O₃, alone and with a neighbouring defect"], "method": "Every value is calculated by DFT, and not measured, in our plane-wave PAW DFT code. Each is under its method's name: the screened hybrid HSE06; DD-r²SCAN, which is r²SCAN with a share of 1/ε∞ = 0.322 of unscreened exact exchange; the middle-range hybrid HISS; or plain r²SCAN, whose gap is too narrow. The cell has 190 sites, on r²SCAN's lattice, with one mean-value k-point and smooth cutoffs centred on 510 eV (HSE06 and HISS) and 540 eV (DD-r²SCAN and r²SCAN). Each charge's start came from a search of many sites, shapes and spins in r²SCAN and HSE06, on an earlier build. HSE06 relaxed those starts. To find two states that a downhill path joins, one charge's structure is then given the other charge and relaxed. Each method relaxed both states at those spins, and followed each along the line through the minima, with closed shells kept unpolarised. Lower electronic states were searched for at both minima's structures, and not at the other points. The points take a looser SCF tolerance than the default, which moved a test's energy by under 0.2 meV. Where the carrier leaves its orbital on the defect, the difference of the two curves is extended as a straight line. Levels have Kumagai and Oba's correction (Phys. Rev. B 89, 195205), and count from that method's own band edges. The ions beyond the cell are added, as a second vibration that a point charge displaces, to the relaxation energies, Huang–Rhys factors, light, barriers and cross-sections. Cross-sections follow Alkauskas, Yan and Van de Walle (Phys. Rev. B 90, 075202), on each method's anharmonic curves. All take HSE06's electron–phonon coupling with the bands within 26 meV of the edge, uncorrected for the cell's charge, and a point charge's Sommerfeld factor at HSE06's harmonic mean mass. That analysis is by our own code. There is no spin–orbit coupling, dispersion term, vibrational entropy or narrowing of the gap by vibrations.", "lab_check": {"result": "This kind missed most of the marks that were set before it was compared with measurements. Only its levels passed. The figures are HSE06's, mostly for Si, Ge and GaN, and no gate oxide or silicon nitride was checked.", "levels": "Passed in HSE06 and DD-r²SCAN, and missed in the other two. 55 of 57 were found, and missed by 0.13 eV on average (10% of the gap), and by up to 0.67. DD-r²SCAN's missed by 0.13, HISS's by 0.18 and r²SCAN's by 0.28. Differences within a host missed by 0.14 eV, which is 90% of their mean size, though those over 0.2 eV had the right sign in 93% of pairs. The only three in oxides (Ga₂O₃ and ZnO) were all about 0.4 eV too shallow (34 to 71% of their depth). HSE06's gaps of GaN and AlN are 8% too narrow, and the other hybrids' 5 to 16% too wide. Oxides' gaps may be further off.", "relaxation_energies": "Missed. 20 were too large by 0.17 eV on average (53% of the measured mean), as an offset and not a factor, and the other hybrids' were larger still. In GaN about 0.07 eV of that comes from how the measured ones are defined. Changes within a host were good to 28%, and those over 0.1 eV had the right sign in 96% of pairs. Ten phonon energies were 37% too low, largely as they leave out the ions beyond the cell.", "light": "Missed. All 16 energies were too low, by 0.45 eV on average (17%; DD-r²SCAN's missed by 12% and HISS's by 11%) and by up to 1.3 in ZnO, though changes over 0.2 eV within a host all had the right sign. Ten widths in GaN were within 11% on average, but their order was unreliable.", "cross_sections": "Missed badly. 30 of 44 got a value. The 16 that release under three times their relaxation energy were off by a median factor of 10, and by up to 10⁵. The other 14 were off by a median factor of about 6,000, and by up to 10¹⁰ or more, nearly all too low, as were all 7 at attractive centres.", "barriers": "Missed. The cross-sections' own had a value for only 11, which missed by 0.02 eV on average, or as much as their size. Of the 16 classical barriers on the curves, 8 were under 0.1 eV, and the rest were 0.12 to 2.3 eV. So a high barrier or a small cross-section here doesn't show that the real capture is slow."}, "known_error": "A random sample, of 69 levels of 25 defects, was repeated in HSE06 in a cell about twice as large, at one k-point. In gaps over 2 eV the levels moved by 0.3% of the gap on average, the relaxation energies by 1.5% of their mean and the barriers by 5% of theirs. In narrower gaps those were 1.3%, 7% and 27%, the last mostly in a few cases. Cross-sections typically moved under twofold, but at worst by over 10⁵ (in Ge). By the later, fuller set of those repeats, about one in nine distances between the minima, and one in seven Huang–Rhys factors, moved by 10% or more. Searching 26 crossings in all coordinates changed their barriers by about 20% of their mean, and lowered 5 by over 0.1 eV. In a small cell, VASP's HSE06 repeated 172 sums of the two relaxation energies to 0.3% of their mean in the wider gaps, and to 0.5% in the narrower. In one more it ended in another electronic state, and was 55% higher. A barrier that rests on an extended curve is rough. Searching 61 defects again, with three times the random moves, found a lower state at 7 of their 183 stable charges (4%).", "definitions": "Q is the mass-weighted distance along the straight line from the higher charge's minimum (x = 0) to the lower's (x = 1). A charge's relaxation energy is its energy at the other's structure above its own minimum. Its phonon energy is from the cell's curvature along Q about that minimum, and its Huang–Rhys factor counts the phonons in its relaxation. A barrier on the curves is the least classical energy at which the two states meet, with the carrier at its band's edge. Tunnelling or a crossing off the line can make a real activation energy far lower, and a repulsive centre's field adds to it. Marcus's is (released − λ)²/4λ, for the mean relaxation energy λ, where the two are within twofold. A capture is inverted if it releases more than the final charge's relaxation energy. Light's energies are vertical ones, between the level and that band's edge. They're given where they lie in the gap and both charges keep the carrier on the defect, and don't show that it glows. A width is at half height, for a Gaussian. It takes one vibration along the line for all those in the cell, and so is narrower than they would give wherever soft and stiff ones both take part. A cross-section is for direct capture by many phonons alone, into one final structure, and is the coefficient over √(3kT/m), with the density-of-states mass. It leaves out capture through excited or hydrogen-like states, other vibrations, Auger capture and light, so a real one can be far larger. The carrier is taken to be in its band, though many oxides trap holes by themselves. A host's atom between the sites, with an empty site beside it, has sometimes just swung aside by about 1 Å, with its bonds whole. A small v is a vacancy.", "notes_with_values_in_HSE06_unless_they_name_another_method": ["Some of these results are doubtful; see the notes after them."], "band_gap_eV": {"HSE06": 8.11, "DD-r²SCAN": 10.15, "HISS": 9.45, "r²SCAN": 7.15}, "level_above_valence_band_eV": {"HSE06": 7.94, "DD-r²SCAN": 9.08, "HISS": 8.73, "r²SCAN": 7.12}, "distance_between_the_minima_u½Å": {"HSE06": 1.38, "DD-r²SCAN": 1.46, "HISS": 1.46, "r²SCAN": 1.37}, "longest_move_of_an_atom_Å": {"HSE06": 0.15, "DD-r²SCAN": 0.15, "HISS": 0.16, "r²SCAN": 0.14}, "part_of_each_relaxation_energy_from_ions_beyond_the_cell_eV": 0.39, "states": [{"charge": -1, "net_spin_μB": 0, "structure_in_HSE06": "One Al lies 0.94 Å from a 4-fold site of O, with 2 O at 1.89 to 2.08 Å, 1 Cl at 2.32 Å and 2 Al at 2.33 to 2.45 Å. One Cl lies 0.30 Å from a 4-fold site of O, with 4 Al at 2.17 to 2.33 Å and 6 O at 2.69 to 2.82 Å. A 6-fold site of Al is empty, 1.10 Å from the Al and 1.60 Å from the Cl. Those two atoms are 2.32 Å apart.", "relaxation_energy_eV": {"HSE06": 1.26, "DD-r²SCAN": 1.35, "HISS": 1.36, "r²SCAN": 1.23}, "phonon_energy_meV": {"HSE06": 62, "DD-r²SCAN": 62, "HISS": 62, "r²SCAN": 62}, "Huang_Rhys_factor": {"HSE06": 18.0, "DD-r²SCAN": 19.0, "HISS": 19.0, "r²SCAN": 17.0}}, {"charge": -2, "net_spin_μB": 1, "structure_in_HSE06": "One Al lies 0.84 Å from a 4-fold site of O, with 2 O at 2.06 to 2.15 Å, 3 Al at 2.28 to 2.59 Å and 1 Cl at 2.32 Å. One Cl lies 0.30 Å from a 4-fold site of O, with 4 Al at 2.18 to 2.33 Å and 7 O at 2.69 to 2.82 Å. A 6-fold site of Al is empty, 1.17 Å from the Al and 1.60 Å from the Cl. Those two atoms are 2.32 Å apart.", "relaxation_is_a_rough_one_from_an_extended_curve_in": "HSE06 and r²SCAN", "relaxation_energy_eV": {"HSE06": 1.14, "DD-r²SCAN": 1.28, "HISS": 1.28, "r²SCAN": 1.08}, "phonon_energy_meV": {"HSE06": 59, "DD-r²SCAN": 60, "HISS": 60, "r²SCAN": 59}, "Huang_Rhys_factor": {"HSE06": 16.0, "DD-r²SCAN": 18.0, "HISS": 18.0, "r²SCAN": 15.0}}], "electron_capture": {"reaction": "Cl_O–v_O(-1) + e⁻ → Cl_O–v_O(-2)", "centre": "repulsive", "energy_released_eV": {"HSE06": 0.18, "DD-r²SCAN": 1.07, "HISS": 0.71, "r²SCAN": 0.03}, "barrier_on_the_curves_eV": {"DD-r²SCAN": 0.01, "HISS": 0.07}, "Marcus's_barrier_eV": {"HSE06": 0.22, "DD-r²SCAN": 0.01, "HISS": 0.07, "r²SCAN": 0.27}, "absorbed_light_that_frees_the_carrier_eV": {"HSE06": 1.43, "DD-r²SCAN": 2.42, "HISS": 2.07, "r²SCAN": 1.26}, "direct_multiphonon_cross_section_at_300_K_cm²": {"HSE06": 1.8e-20, "DD-r²SCAN": 2.3e-17, "HISS": 3.9e-18, "r²SCAN": 1.6e-21}, "its_range_among_the_hybrids_in_decades": 3.1, "in_HSE06": {"coupling_eV_per_u½Å": 0.035, "coupling_taken_at": "Cl_O–v_O(-2)", "Sommerfeld_factor_at_300_K": 0.011, "coefficient_at_300_K_cm³_per_s": 3.4e-13, "cross_section_cm²": {"150 K": 9.8e-22, "450 K": 1.3e-19}, "its_activation_energy_near_300_K_eV": 0.13}}, "hole_capture": {"reaction": "Cl_O–v_O(-2) + h⁺ → Cl_O–v_O(-1)", "centre": "attractive", "energy_released_eV": {"HSE06": 7.94, "DD-r²SCAN": 9.08, "HISS": 8.73, "r²SCAN": 7.12}, "barrier_on_the_curves_eV": {"HSE06": "over 2.5", "DD-r²SCAN": "over 2.5", "HISS": "over 2.5", "r²SCAN": "over 2.5"}, "Marcus's_barrier_eV": {"HSE06": "over 2.5", "DD-r²SCAN": "over 2.5", "HISS": "over 2.5", "r²SCAN": "over 2.5"}, "emitted_light_eV": {"HSE06": 6.68, "DD-r²SCAN": 7.73, "HISS": 7.37, "r²SCAN": 5.89}, "its_width_at_0_K_eV": {"HSE06": 0.73, "DD-r²SCAN": 0.75, "HISS": 0.75, "r²SCAN": 0.73}, "doubts_on_the_cross_section": "In HSE06 the capture releases over three times its relaxation energy, where one vibration gives far too little, and other routes usually take over. The coupling along the line is very weak, as it is where symmetry forbids it, so other vibrations, or a band just past the edge, may carry the capture. An attractive centre often captures much faster through its hydrogen-like states.", "direct_multiphonon_cross_section_at_300_K_cm²": {"HSE06": "under 1e-24", "DD-r²SCAN": "under 1e-24", "HISS": "under 1e-24", "r²SCAN": "under 1e-24"}, "in_HSE06": {"coupling_eV_per_u½Å": 0.0003, "coupling_taken_at": "Cl_O–v_O(-2)", "Sommerfeld_factor_at_300_K": 31.0}}, "agreement_between_methods": {"the_level_lies": {"in the gap's upper half": "HSE06, DD-r²SCAN, HISS and r²SCAN"}, "the_lower_barrier_on_the_curves_is": {"the electron's": "HSE06, DD-r²SCAN, HISS and r²SCAN"}, "the_electron's_capture_is": {"not inverted": "HSE06, DD-r²SCAN, HISS and r²SCAN"}, "the_hole's_capture_is": {"inverted": "HSE06, DD-r²SCAN, HISS and r²SCAN"}, "range_of_λ_among_the_hybrids_as_percent_of_its_mean": 10}, "atoms_in_HSE06": {"orbital_that_takes_the_carrier": "By Löwdin's projections at x = 0.5 and one k-point, which can make like atoms differ, it has 33% on Al1 (mostly p), 18% on Al8 (mostly p), 6% on Al5 (mostly p), 6% on O1 (mostly p) and 6% on Al6 (mostly p), and 3% on the half of the atoms that is furthest from the defect.", "bonds_and_near_distances_that_change_most_Å_from_-1_to_-2": ["O1–Al1 1.890 → 2.061", "Al1–Al8 2.75 → 2.58", "Al9–O5 2.011 → 1.887", "O6–Al6 2.080 → 2.160", "O2–Al1 2.080 → 2.153", "O7–Al5 2.130 → 2.203", "O1–Al7 2.037 → 1.966"], "columns": "atom | place at x = 0, in Å from the defect's middle | move to x = 1, in Å | moments at x = 0 and 1, in μB", "nearest_atoms": ["Al1 | 0.13 1.08 -0.03 | -0.08 0.03 -0.06 | 0.00 0.26", "Cl1 | -0.44 -1.15 -0.35 | -0.01 0.00 0.00 | 0.00 0.04", "O1 | 1.00 1.39 1.63 | 0.06 -0.04 0.08 | 0.00 0.05", "O2 | 1.99 0.28 -0.51 | 0.00 0.00 -0.01 | 0.00 0.00", "O3 | 1.07 -1.31 1.87 | 0.00 -0.02 0.01 | 0.00 0.00", "Al2 | -2.33 -1.27 -1.42 | 0.00 0.00 -0.03 | 0.00 0.01", "Al3 | 0.40 -2.72 1.03 | -0.01 0.00 -0.01 | 0.00 0.01", "O4 | -1.29 0.03 1.97 | -0.01 -0.01 0.04 | 0.00 0.02", "Al4 | 0.33 -2.75 -1.85 | -0.01 0.00 0.00 | 0.00 0.00", "Al5 | 0.42 2.96 -1.37 | -0.01 0.03 0.04 | 0.00 0.07", "Al6 | -2.10 1.29 0.94 | 0.04 0.02 0.04 | 0.00 0.06", "Al7 | 0.27 0.00 2.93 | 0.01 0.01 -0.02 | 0.00 0.01", "O5 | -1.38 -0.01 -2.62 | -0.06 -0.09 -0.10 | 0.00 0.06", "Al8 | -2.04 1.50 -1.66 | 0.08 -0.03 0.00 | 0.00 0.16", "O6 | -3.01 0.12 -0.52 | -0.01 -0.02 -0.02 | 0.00 0.01", "O7 | 1.15 1.57 -2.81 | 0.03 0.01 -0.03 | 0.00 0.01", "Al9 | -2.07 -1.30 -4.00 | 0.00 -0.01 -0.03 | 0.00 0.01"]}, "curves_in_HSE06": {"columns": "x | Q in u½Å | the cell's energy in eV above its own minimum, of Cl_O–v_O(-1) | of Cl_O–v_O(-2). Brackets mark a point that the curve leaves out, as one charge's electrons are changing their state there or before it, and a dash one that wasn't obtained.", "points": ["-1.67 | -2.31 | 2.608 | –", "-1.24 | -1.71 | 1.408 | –", "-0.82 | -1.13 | 0.607 | –", "-0.40 | -0.55 | 0.143 | (1.096)", "0.00 | 0.00 | 0.000 | (0.712)", "0.25 | 0.35 | 0.055 | 0.428", "0.50 | 0.69 | 0.218 | 0.196", "0.75 | 1.04 | 0.487 | 0.050", "1.00 | 1.38 | 0.862 | 0.000", "1.42 | 1.96 | 1.728 | 0.146", "1.85 | 2.56 | 2.922 | 0.606", "2.28 | 3.16 | 4.446 | 1.406", "2.74 | 3.78 | 6.371 | 2.607"]}, "host_crystal": {"primitive_cell_Å": ["-4.7596 0.0000 0.0000", "2.3798 -4.1219 0.0000", "-2.3798 1.3740 4.3321"], "supercell_matrix": [[-2, -3, -1], [0, 2, -1], [3, 0, -1]], "nearest_image_Å": 12.7, "means_over_directions_in_r²SCAN": {"optical_permittivity": 3.1, "static_permittivity": 10.1, "mean_longitudinal_optical_phonon_meV": 108}, "masses_of_one_band_and_valley_in_HSE06": {"electron": {"density_of_states": 0.38, "harmonic_mean": 0.38}, "hole": {"density_of_states": 2.1, "harmonic_mean": 0.9}}}, "notes_on_the_results": {"notes_with_values_in_HSE06_unless_they_name_another_method": ["At the other charge's structure Cl_O–v_O(-1) has a lower electronic state than the one whose values are given: by 0.07 eV in DD-r²SCAN (net spin 0 μB).", "The search for starts, in HSE06 or r²SCAN, met a state a little under its own lowest Cl_O–v_O(-2), at this charge or another, in which the host had rearranged further or another defect had formed. That state wasn't taken as a start."]}, "run_times": ["HSE06 relaxation and search for lower electronic states in our DFT code, 3 runs (189 atoms): 22 to 25 s each on one H100.", "HSE06 in our DFT code: both charges' relaxations, the points of both curves, and the searches for lower electronic states (189 atoms): 150 s on one H100.", "HSE06 relaxation of the perfect supercell, and band edges in the primitive cell, in our DFT code (190 atoms): 22 s on one H200.", "HSE06 electron–phonon couplings with the band edges in our DFT code (189 atoms): 100 s on one H100.", "DD-r²SCAN in our DFT code: both charges' relaxations, the points of both curves, and the searches for lower electronic states (189 atoms): 211 s on one H100.", "DD-r²SCAN relaxation of the perfect supercell, and band edges in the primitive cell, in our DFT code (190 atoms): 14 s on one H200.", "HISS in our DFT code: both charges' relaxations, the points of both curves, and the searches for lower electronic states (189 atoms): 192 s on one H100.", "HISS relaxation of the perfect supercell, and band edges in the primitive cell, in our DFT code (190 atoms): 28 s on one H200.", "r²SCAN in our DFT code: both charges' relaxations, the points of both curves, and the searches for lower electronic states (189 atoms): 711 s on 32 vCPUs (Intel Xeon 6975P-C).", "r²SCAN relaxation of the perfect supercell, and band edges in the primitive cell, in our DFT code (190 atoms): 12 s on 32 vCPUs (AMD EPYC)."]}